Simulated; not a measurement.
{"formula": "BaZn2GeSi", "space_group": "I4mm", "property": "electric field gradients and quadrupole couplings", "method": {"name": "r²SCAN", "program": "dft", "known_error": "In our tests on 74 crystals, 83 quadrupole couplings of various elements lay typically 10% from the measured ones, and within 25% four times in five, though small ones can be far off."}, "notes": ["The gradients are for atoms at rest. Vzz is the tensor's principal value of largest size. A coupling is the size of eQVzz/h, for the isotope's tabulated quadrupole moment Q (Stone, IAEA, INDC(NDS)-0833, 2021)."], "caution": "Some of these results are doubtful; see the notes after them.", "values": {"sites": {"Ba": {"Vzz_1e21_V_per_m2": 5.55, "asymmetry": 0.0, "isotope": "137Ba", "quadrupole_coupling_size_MHz": 31.7, "highest_NQR_line_MHz": 15.8}, "Zn": {"Vzz_1e21_V_per_m2": -1.86, "asymmetry": 0.87, "Vzz_axis": "along c", "isotope": "67Zn", "quadrupole_coupling_size_MHz": 5.49, "highest_NQR_line_MHz": 1.48}, "Ge": {"Vzz_1e21_V_per_m2": 6.79, "asymmetry": 0.0, "isotope": "73Ge", "quadrupole_coupling_size_MHz": 32.2, "highest_NQR_line_MHz": 5.36}, "Si": {"Vzz_1e21_V_per_m2": 2.62, "asymmetry": 0.0}}}, "structure": {"cell": {"a": 4.519, "c": 10.277}, "sites": [["Ba", "2a", 0, 0, 0], ["Zn", "4b", 0, 0.5, 0.2488], ["Ge", "2a", 0, 0, 0.3817], ["Si", "2a", 0, 0, 0.6261]], "relaxed_in": "r²SCAN", "starting_structure": "a calculated one from the Open Quantum Materials Database"}, "ground_state": {"method": "r²SCAN", "program": "dft", "energy_above_hull_meV_per_atom": 2, "magnetic_order": "none"}, "notes_on_the_results": {"notes": ["At Ba, Ge and Si, a coarser mesh of k-points may change the gradient by up to a quarter, or by 0.04 × 10²¹ V/m² where it is small.", "Where the asymmetry is near 1, Vzz's sign and axis say little."]}, "run_times": {"this_property": ["r²SCAN single point with electric field gradients, 2 runs (5 atoms): 26 s (2,025 k-points) and 43 s (3,888 k-points) on 4 vCPUs (AMD EPYC)."]}}